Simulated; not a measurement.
{"formula": "CsI", "space_group": "Pm-3m", "property": "the electronic and static permittivities, Born charges and optical vibrations at Γ", "method": {"name": "the dielectric response, starting from the crystal as relaxed in r²SCAN0", "program": "our DFT code", "run_in": "r²SCAN0", "as_run": ["Our DFT code calculated the response to a field and the vibrations at Γ by perturbation theory in r²SCAN0, for the relaxed crystal."], "by_quantity": ["birefringence: r²SCAN0, of the electrons alone, at long wavelengths; in size", "refractive index: r²SCAN0, of the electrons alone, at long wavelengths"], "in_general": "Perturbation theory gives the electronic permittivity and, except in most magnets, the Born charges. Where it can't take the ground state's functional, another stands in. Harmonic vibrations give the ions' part. Against measurements, r²SCAN's electronic permittivity was typically 5% off (HSE06's 2%), at worst 31% high or 66% low, and the top frequency 3%. Across 120 crystals, r²SCAN's static permittivity was typically 4% off below 20, and 21% above. Our DFT code gives the electrons' response and force constants. A repeat uses VASP. Our own scripts take slopes where runs give only forces or Berry phases, impose symmetry and sum rules, find the modes, and apply Gonze and Lee's formulas."}, "notes": ["Our DFT code calculated the response to a field and the vibrations at Γ by perturbation theory in r²SCAN0, for the relaxed crystal."], "structure": {"cell": {"a": 4.609}, "sites": [["Cs", "1a", 0, 0, 0], ["I", "1b", 0.5, 0.5, 0.5]], "relaxed_in": "r²SCAN0", "starting_structure": "a measured one from the Crystallography Open Database"}, "values": {"electronic_permittivity": 2.98, "static_permittivity": 7.0, "refractive_index": 1.728, "birefringence": 0, "lowest_optical_vibration_at_Γ_in_cm⁻¹": 56, "highest_vibration_at_Γ_without_the_longitudinal_shift_in_cm⁻¹": 56, "highest_vibration_at_Γ_with_the_longitudinal_shift_in_cm⁻¹": 86}, "notes_on_the_results": {"notes": ["Electronic permittivity ε∞, with the ions held: 2.98. Well below the gap and above the vibrations, the mean gives a refractive index of 1.728.", "Born charges in e, as means over directions: Cs +1.28, I −1.28.", "Static permittivity, with the ions free and the cell held: 7.01. The ions' part comes from the vibration at 56 cm⁻¹, whose kinetic energy is 51% I and 49% Cs.", "Optical vibrations at Γ, without the longitudinal shift, in cm⁻¹: 56* (×3). Those marked * are infrared-active. With the field that a long polar wave brings, the highest frequency in any direction is 86 cm⁻¹."]}, "run_times": {"this_calculation": ["Our DFT code, r²SCAN0 DFPT Γ-point phonons with their ground state (2 atoms, 5×5×5 k-mesh): 44 s on 16 vCPUs (Intel Xeon).", "Our DFT code, r²SCAN0 single point (2 atoms, 32 k-points): 4 s on 16 vCPUs (Intel Xeon).", "Our DFT code, r²SCAN0 DFPT permittivity and Born charges with their ground state, 2 runs (2 atoms): 9 s (32 k-points) and 81 s (5×5×5 k-mesh) on 16 vCPUs (Intel Xeon).", "Together these used 37 vCPU-minutes."]}}